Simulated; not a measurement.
{"formula": "Ac(SeO4)Cl", "space_group": "C2/m", "property": "electric field gradients and quadrupole couplings", "method": {"name": "r²SCAN", "program": "dft", "known_error": "In our tests on 74 crystals, 83 quadrupole couplings of various elements lay typically 10% from the measured ones, and within 25% four times in five, though small ones can be far off."}, "notes": ["The gradients are for atoms at rest. Vzz is the tensor's principal value of largest size. A coupling is the size of eQVzz/h, for the isotope's tabulated quadrupole moment Q (Stone, IAEA, INDC(NDS)-0833, 2021). A site's number counts its element's sites in the structure's order.", "We haven't compared a gradient at Ac with measurement, so the known error doesn't cover it.", "The values leave out spin–orbit coupling.", "The remaining notes are on the crystal's structure and ground state.", "The gap in r²SCAN is typically 20 to 30% too narrow, by our tests."], "caution": "Some of these results are doubtful; see the notes after them.", "structure": {"cell": {"a": 10.514, "b": 7.601, "c": 7.052, "beta": 103.82}, "sites": [["Ac", "4i", 0.2271, 0, 0.1467], ["Se", "4i", 0.3653, 0, 0.7416], ["Cl", "4i", 0.0294, 0, 0.7661], ["O", "4i", 0.2857, 0, 0.5139], ["O", "4i", 0.4777, 0, 0.237], ["O", "8j", 0.1799, 0.3305, 0.1404]], "relaxed_in": "r²SCAN", "starting_structure": "a calculated one from the Alexandria database"}, "values": {"sites": {"Ac": {"Vzz_1e21_V_per_m2": -6.91, "asymmetry": 0.96}, "Se": {"Vzz_1e21_V_per_m2": 3.56, "asymmetry": 0.87}, "Cl": {"Vzz_1e21_V_per_m2": 2.8, "asymmetry": 0.21, "Vzz_axis": "at 40° to its shortest bond (to Ac)", "isotope": "35Cl", "quadrupole_coupling_size_MHz": 5.52, "highest_NQR_line_MHz": 2.78}, "O1": {"Vzz_1e21_V_per_m2": 17.7, "asymmetry": 0.14, "isotope": "17O", "quadrupole_coupling_size_MHz": 11.0, "highest_NQR_line_MHz": 3.28}, "O2": {"Vzz_1e21_V_per_m2": 18.0, "asymmetry": 0.08, "isotope": "17O", "quadrupole_coupling_size_MHz": 11.1, "highest_NQR_line_MHz": 3.34}, "O3": {"Vzz_1e21_V_per_m2": 17.1, "asymmetry": 0.16, "isotope": "17O", "quadrupole_coupling_size_MHz": 10.6, "highest_NQR_line_MHz": 3.15}}}, "ground_state": {"method": "r²SCAN", "program": "dft", "energy_above_hull_meV_per_atom": 4, "magnetic_order": "none"}, "notes_on_the_results": {"notes": ["By Löwdin's projections, Cl's p orbital along the axis of Vzz holds 1.77 electrons, and the two across it 1.84 each on average. These counts move charge from anions to cations, so they compare only between sites with like neighbours, and to about 0.03 electron. In our tests an imbalance of under 0.2 electron followed the gradient poorly.", "Where the asymmetry is near 1, Vzz's sign and axis say little."]}, "run_times": {"this_property": ["r²SCAN single point with electric field gradients (14 atoms, 144 k-points): 37 s on 4 vCPUs (Intel Xeon).", "r²SCAN single point (14 atoms, 144 k-points): 60 s on 4 vCPUs (Intel Xeon).", "Together these used 6.5 vCPU-minutes."]}}